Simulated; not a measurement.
{"formula": "Y3Ir2In", "space_group": "P4/mmm", "property": "magnetic ground state among collinear orders", "method": {"name": "r²SCAN", "program": "dft", "known_error": "On metals with no moment on V to Ni or in an f shell in our tests, it told rightly whether a magnet has a net moment or is an antiferromagnet in 4 of 7, gave moments to 7 of 18 that have no magnetic order, and made weak magnets' moments several times too large. Its competing phases and elements may have used any of our builds. Put on one zero, their energies agreed within 0.13 meV per atom in nine of ten, but about one magnetic run in fifty ended in another state."}, "notes": ["The moments are spins alone, and a site's is that within a sphere whose radius is about 0.4 of its atom's shortest bond.", "The values with spin–orbit coupling rest on a further run, with no atom moved and the spins started along c. All the others leave it out."], "caution": "Some of these results are doubtful; see the notes after them.", "values": {"magnetic_order": "antiferromagnetic", "kind_of_order_is_decided_in_this_method": false, "net_moment_μB_per_formula_unit": 0.0, "site_moments_μB": {"Ir": [0.15, -0.15]}, "with_spin_orbit": {"sizes_of_spin_moments_μB": {"Ir": 0.22}}, "without_it_on_the_same_k_points": {"sizes_of_spin_moments_μB": {"Ir": 0.25}}, "list_of_orders": [{"order": "spins opposed in all of the Ir–Ir pairs at 3.53 Å and none at 7.99 Å", "energy_meV_per_magnetic_atom": -0.6}, {"order": "the ground state's order (spins opposed in all of the Ir–Ir pairs at 3.53 Å and all at 7.99 Å)", "energy_meV_per_magnetic_atom": -0.6}, {"order": "parallel spins", "energy_meV_per_magnetic_atom": 0}, {"order": "no moments", "energy_meV_per_magnetic_atom": 2.9}]}, "structure": {"cell": {"a": 3.382, "c": 11.691}, "sites": [["Y", "1a", 0, 0, 0], ["Y", "2g", 0, 0, 0.2968], ["Ir", "2h", 0.5, 0.5, 0.1524], ["In", "1d", 0.5, 0.5, 0.5]], "relaxed_in": "r²SCAN", "starting_structure": "a calculated one from the Alexandria database"}, "ground_state": {"method": "r²SCAN", "program": "dft", "energy_above_hull_meV_per_atom": 32}, "notes_on_the_results": {"notes": ["By their coarse meshes of k-points, the list's energies can be several meV off.", "The magnetic order is undecided, since the lowest states are too close to rank with confidence. The values are for one of them. Spins are parallel out to 3.38 Å, and opposed in all of the Ir–Ir pairs at 3.56 Å and in none at 4.78 Å. The spins form alternating (001) layers, 3.6 to 8.1 Å apart. DFT often gives a metal weak moments that the real one lacks, so this one's may not be real.", "This is the lowest state found from 13 collinear starts. The list's distances and energies, per Ir, are from rougher runs with fewer k-points, on the structure relaxed from parallel spins. With the two compared states relaxed and with the full k-points, this state lies 0.4 meV per Ir below parallel spins."]}}